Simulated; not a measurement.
{"formula": "Nb4InGeC2", "space_group": "P-6m2", "property": "optical response and colour of a metal", "method": {"name": "r²SCAN", "program": "dft", "known_error": "In our tests on 21 metals, its reflectance near 633 nm missed the measured one by 4 percentage points in the median, but by 19 to 28 in copper, TiN and AuAl₂, and in an earlier test by 38 in VN."}, "notes": ["The spectrum is that of independent particles, without local fields or spin–orbit coupling. The free electrons' damping isn't calculated, but taken as 0.1 eV. The transitions between bands are smeared by 0.1 eV, and their lifetimes, which would smooth peaks and dips, are left out.", "A reflectance is a flat surface's at normal incidence, and the colour is that of its mirror reflection in daylight. They and ε are means over polarisations. The film is free-standing and has that mean ε, and the sunlight is AM1.5G. The sphere is far smaller than the wavelength, and a value for a range is a mean over photon energy. The dip is the lowest clear local minimum from 390 to 750 nm, and its place is only rough.", "The lowest plasmon is taken as the first energy at which ε₁ rises through zero with an ε₂ under 2, or under 5 if that zero is sharp. The strongest peak of energy loss can lie far higher. Over 8 eV ε₁ often grazes zero, so the plasmon can be many eV wide, and another zero could have counted. Its energy hasn't been tested against measurement."], "values": {"unscreened_plasma_energy_of_free_electrons_eV": 3.84, "least_unscreened_plasma_energy_over_polarisations_eV": 2.54, "polarisation_of_plasmon_and_onset": "across c", "lowest_plasmon_eV": 18.27, "interband_onset_eV": null, "reflectance_percent": {"450 nm": 49, "550 nm": 48, "633 nm": 47, "650 nm": 47}, "permittivity_at_633_nm": {"ε1": 6.7, "ε2": 18}, "dip_in_reflectance": {"wavelength_nm": 630, "reflectance_percent": 47}, "interband_ε2": {"0.5 eV": 50, "0.75 eV": 40, "1 eV": 48, "1.25 eV": 30, "1.5 eV": 19, "2 eV": 18, "3 eV": 17, "5 eV": 13}, "colour_CIELAB": {"L*": 75, "a*": 0, "b*": -2, "C*": 2}, "sunlight_absorbed_by_an_opaque_piece_percent": 45, "daylight_through_a_10_nm_film_percent": 24, "width_of_hyperbolic_range_eV": 0.0, "absorption_of_a_small_sphere_in_water_um2_per_um3": {"400 to 700 nm": 12, "700 to 1350 nm": 5.7}, "mean_interband_ε2_from_800_to_2500_nm": 37}, "structure": {"cell": {"a": 3.221, "c": 13.45}, "sites": [["Nb", "2g", 0, 0, 0.3532], ["Nb", "2h", "1/3", "2/3", 0.1782], ["In", "1a", 0, 0, 0], ["Ge", "1d", "1/3", "2/3", 0.5], ["C", "2i", "2/3", "1/3", 0.2643]], "relaxed_in": "r²SCAN", "starting_structure": "a calculated one from the Open Quantum Materials Database"}, "ground_state": {"method": "r²SCAN", "program": "dft", "energy_above_hull_meV_per_atom": 33, "magnetic_order": "none"}, "notes_on_the_results": {"notes": ["The free electrons' plasma energy is 3.84 eV (4.3 across c and 2.5 along c). The plasmon is given for light polarised across c, where the crystal conducts best. That polarisation's ε₁ first rises through zero at 0.69 eV, but with an ε₂ of 34 that is too damped to count as a plasmon. The lowest zero that is sharp, or has little loss, is the plasmon at 18.27 eV.", "For light polarised across c, the ε₂ of the transitions between bands is already over 1 at 0.3 eV, the lowest energy that is looked at, so no onset is given. A clear window, in which it stays under 1 just above the plasmon, is looked for only where the plasmon lies under 5 eV.", "At 633 nm, depending on the polarisation, it reflects 44% across c and 52% along c, a contrast of 8 points.", "The absorption of a small sphere of it in water has no strong, clear peak between 0.5 and 5 eV, but rises to 37 μm² per μm³ by 5 eV. The sphere's plasmon needs ε₁ near −3.5 and a small ε₂.", "From 4.96 eV to 6.30 eV, ε₁ is negative for one polarisation and positive for another, and that is the widest of several such stretches. But to count as hyperbolic it has to be larger in size than ε₂ in both, and no such range is 0.05 eV wide. Within that stretch it comes nearest at 6.09 eV, where ε is −2.0 + 9.5i across c and 2.8 + 13i along c."]}, "run_times": {"this_property": ["r²SCAN single point with independent-particle optics (8 atoms, 784 k-points, 103 bands, k·p interpolation between the k-points): 66 s on 4 vCPUs (AMD EPYC)."]}}